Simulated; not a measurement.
{"formula": "Ba4Au3Ge", "space_group": "Pmm2", "property": "optical response and colour of a metal", "method": {"name": "r²SCAN", "program": "dft", "known_error": "In our tests on 21 metals, its reflectance near 633 nm missed the measured one by 4 percentage points in the median, but by 19 to 28 in copper, TiN and AuAl₂, and in an earlier test by 38 in VN."}, "notes": ["The spectrum is that of independent particles, without local fields or spin–orbit coupling. The free electrons' damping isn't calculated, but taken as 0.1 eV. The transitions between bands are smeared by 0.1 eV, and their lifetimes, which would smooth peaks and dips, are left out.", "A reflectance is a flat surface's at normal incidence, and the colour is that of its mirror reflection in daylight. They and ε are means over polarisations. The film is free-standing and has that mean ε, and the sunlight is AM1.5G. The sphere is far smaller than the wavelength, and a value for a range is a mean over photon energy.", "r²SCAN puts the filled d bands of Au too high, so any transitions from them begin too low, in a true metal by some tenths of an eV.", "The lowest plasmon is taken as the first energy at which ε₁ rises through zero with an ε₂ under 2, or under 5 if that zero is sharp. The strongest peak of energy loss can lie far higher."], "structure": {"cell": {"a": 4.739, "b": 4.798, "c": 11.846}, "sites": [["Ba", "1a", 0, 0, 0], ["Ba", "1b", 0, 0.5, 0.2728], ["Ba", "1c", 0.5, 0, 0.4977], ["Ba", "1d", 0.5, 0.5, 0.7802], ["Au", "1a", 0, 0, 0.7106], ["Au", "1b", 0, 0.5, 0.5633], ["Au", "1c", 0.5, 0, 0.1988], ["Ge", "1d", 0.5, 0.5, 0.0739]], "relaxed_in": "r²SCAN", "starting_structure": "a calculated one from the Alexandria database"}, "values": {"unscreened_plasma_energy_of_free_electrons_eV": 2.63, "least_unscreened_plasma_energy_over_polarisations_eV": 1.46, "polarisation_of_plasmon_and_onset": "along b", "lowest_plasmon_eV": 7.36, "interband_onset_eV": null, "reflectance_percent": {"450 nm": 34, "550 nm": 40, "633 nm": 46, "650 nm": 46}, "permittivity_at_633_nm": {"ε1": -1.6, "ε2": 11}, "interband_ε2": {"0.5 eV": 43, "0.75 eV": 28, "1 eV": 20, "1.25 eV": 16, "1.5 eV": 16, "2 eV": 10, "3 eV": 6.2, "5 eV": 6.4}, "plasmonic_quality_−ε1/ε2_at_633_nm": 0.16, "colour_CIELAB": {"L*": 70, "a*": 2, "b*": 9, "C*": 9}, "sunlight_absorbed_by_an_opaque_piece_percent": 52, "daylight_through_a_10_nm_film_percent": 46, "width_of_hyperbolic_range_eV": 0.0, "absorption_of_a_small_sphere_in_water_um2_per_um3": {"400 to 700 nm": 27, "700 to 1350 nm": 9.5}, "mean_interband_ε2_from_800_to_2500_nm": 23}, "ground_state": {"method": "r²SCAN", "program": "dft", "energy_above_hull_meV_per_atom": 49, "magnetic_order": "none"}, "notes_on_the_results": {"notes": ["The free electrons' plasma energy is 2.63 eV (2.9 along a, 3.2 along b and 1.5 along c). The plasmon is given for light polarised along b, where the crystal conducts best. That polarisation's ε₁ first rises through zero at 2.30 eV, but with an ε₂ of 7.9 that is too damped to count as a plasmon. The lowest zero that is sharp, or has little loss, is the plasmon at 7.36 eV. By axis, the lowest plasmons are: 7.76 eV (a zero at 2.13 eV is too damped) along a, 7.36 eV (a zero at 2.30 eV is too damped) along b and 7.86 eV (a zero at 0.12 eV is too damped) along c.", "Up to 8 eV, the mean ε₂ of the transitions between bands has local peaks of 7.5 at 3.6 eV and 6.4 at 5.0 eV. For light polarised along b, the ε₂ of the transitions between bands is already over 1 at 0.3 eV, the lowest energy that is looked at, so no onset is given. A clear window, in which it stays under 1 just above the plasmon, is looked for only where the plasmon lies under 5 eV.", "At 633 nm, by axis, ε is −0.43 + 8.1i along a, −2.6 + 10i along b and −1.9 + 14i along c. Depending on the polarisation, it reflects 40% along a, 49% along b and 50% along c, a contrast of 10 points.", "The absorption of a small sphere of it in water has no strong, clear peak between 0.5 and 5 eV, but rises to 67 μm² per μm³ by 5 eV. The sphere's plasmon needs ε₁ near −3.5 and a small ε₂.", "From 0.3 eV, the lowest energy that is looked at, to 1.47 eV, ε₁ is negative for one polarisation and positive for another, and that is the widest of several such stretches. But to count as hyperbolic it has to be larger in size than ε₂ in both, and no such range is 0.05 eV wide. Within that stretch it comes nearest at 1.24 eV, where ε is −3.0 + 12i along a, −8.1 + 16i along b and 9.5 + 21i along c."]}, "run_times": {"this_property": ["r²SCAN single point with independent-particle optics (8 atoms, 240 k-points, 120-point k-mesh for the optics, 149 bands, k·p interpolation between the k-points): 66 s on 4 vCPUs (AMD EPYC)."]}}